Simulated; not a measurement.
{"material": "Sc₃CoC₄ on β-Ga₂O₃(001)", "family": "contacts to zinc oxide and gallium oxide", "design": {"semiconductor": "beta-Ga2O3", "face": "(001)", "contact": "Sc3CoC4"}, "name": "Sc₃CoC₄ on β-Ga₂O₃(001)", "semiconductor": "beta-Ga2O3", "semiconductor_face": "(001)", "contact": "Sc3CoC4", "contact_structure": "relaxed from COD 4109719", "contact_space_group": "Immm", "spin": "none, so any magnetic order is left out", "terminating_element": null, "segregated_element": null, "method": "Periodic cells of alternating semiconductor and contact, each with two interfaces and its own orientation of the contact, which takes the strain. The learned potential PET-MAD chose each cell's endings and arrangement. The DFT code then relaxed all but the semiconductor's middle in r²SCAN (PAW, 480 eV). A barrier joins r²SCAN's Fermi level to the bulk's HSE06 band edges through the electrostatic potential in that middle. It and the interface energy are means of the cell's two interfaces. The interface energy is against the bulk semiconductor and the strained contact, whose strain energy is the learned potential's, at the chemical potentials given, which are in the middle of any range that is left free, and against the pure element for any added atoms. That with no reservoir has each cell at the potentials that favour it least, of those that the two crystals allow. A relaxation has settled once its forces are under 0.12 eV/Å and the next step promises under 0.03 eV, or once they are under 0.35 eV/Å and two steps have gained under 0.03 eV.", "check_against_measurements": {"summary": "This method failed its comparison with measurements on such contacts. Against published electron barriers of 28 contacts on ZnO and β-Ga₂O₃, it was 0.57 eV off (root mean square), and 0.28 eV too low on average. The difference between two contacts was 0.75 eV off, which is worse than the 0.25 eV of predicting none, as it makes barriers vary with the metal far more than measured ones do. Compounds and interface energies are unchecked. That comparison came before the search was made to favour stoichiometric faces, and a rerun of most of its cases was still worse than predicting none. The calculated gaps of ZnO and β-Ga₂O₃ are only 2.50 and 4.19 eV, against a measured 3.35 (as quoted in Allen's thesis, University of Canterbury, 2008) and 4.88 (as quoted by Mock et al., Physical Review B 96, 245205, 2017), so hole barriers are probably too low. So these values are this method's, and aren't known to be a real contact's.", "properties": {}}, "notes": ["every interface is clean and at 0 K; the search lets the outer 3 to 4 Å of each crystal mix, which for a reactive metal can take up most or all of the contact, as that may be only 11 Å thick", "the search is short and can miss the lowest arrangement, and the barriers have no image lowering or band bending", "the k-mesh is shifted to leave out the zone's centre, so states at a band's very edge aren't sampled; a negative barrier means that the Fermi level lies in the band, and its size is rough", "in choosing the cells, any more or less O than a stoichiometric face has was priced at whichever end of the semiconductor's range of chemical potentials favours it least"], "caution": "Some of these results are doubtful; see the notes after them.", "electron_barrier_eV": 0.01, "hole_barrier_eV": 4.17, "hse06_band_gap_eV": 4.19, "interface_energy_J_per_m2": -3.95, "interface_energy_with_no_reservoir_J_per_m2": -0.84, "values_are": "means over the cells", "cells_without_a_result": 0, "barrier_standard_error_eV": 0.19, "barrier_standard_error_is": "from the 0.27 eV by which such a contact's cells usually scatter", "chemical_potentials_against_the_elements_eV": {"Ga": -2.61, "O": -1.74, "Sc": -0.54, "Co": -1.63, "C": -0.41}, "cells": [{"contact_face": "(101)", "contact_strains_percent": [-0.8, -6.5], "area_angstrom2": 74.5, "formula": "C36Co9Ga64O107Sc36", "electron_barrier_eV": 0.05, "hole_barrier_eV": 4.13, "interface_energy_J_per_m2": -3.99, "rough_electron_barriers_at_the_semiconductors_upper_and_lower_faces_from_the_field_in_its_middle_eV": [0.14, -0.03], "k_mesh": [4, 2, 1], "largest_force_eV_per_angstrom": 0.096, "relaxation_settled": true, "thickest_mixed_layer_angstrom": 0.4, "contact_atoms": 81, "contact_atoms_over_3.6_angstrom_from_the_semiconductors": 29, "structure_from_the_learned_potential": {"lattice_angstrom": [[-1.519, 6.128, 0.0], [-12.153, 0.0, 0.0], [-1.859, 1.666, 36.345]], "species": ["C", "C", "C", "C", "C", "C", "Co", "Co", "Co", "C", "C", "C", "C", "C", "C", "Sc", "Sc", "Sc", "Sc", "Sc", "O", "O", "Sc", "Sc", "O", "Sc", "Sc", "O", "O", "O", "O", "O", "O", "O", "Ga", "Ga", "Ga", "O", "O", "Ga", "O", "O", "Ga", "Ga", "Ga", "Ga", "O", "O", "O", "O", "O", "O", "O", "O", "Ga", "Ga", "Ga", "Ga", "O", "O", "O", "O", "Ga", "Ga", "Ga", "Ga", "O", "O", "O", "O", "O", "O", "O", "O", "Ga", "Ga", "Ga", "Ga", "O", "O", "O", "O", "Ga", "Ga", "Ga", "Ga", "O", "O", "O", "O", "O", "O", "O", "O", "Ga", "Ga", "Ga", "Ga", "O", "O", "O", "O", "Ga", "Ga", "Ga", "Ga", "O", "O", "O", "O", "O", "O", "O", "O", "Ga", "Ga", "Ga", "Ga", "O", "O", "O", "O", "Ga", "Ga", "Ga", "Ga", "O", "O", "O", "O", "O", "O", "O", "O", "Ga", "Ga", "Ga", "Ga", "O", "O", "O", "O", "Ga", "Ga", "Ga", "Ga", "O", "O", "O", "O", "O", "O", "O", "O", "Ga", "Ga", "Ga", "Ga", "O", "O", "O", "O", "Ga", "Ga", "Ga", "Ga", "O", "O", "O", "O", "O", "O", "O", "O", "Ga", "Ga", "Ga", "Ga", "O", "O", "Ga", "O", "O", "Ga", "Ga", "Ga", "O", "O", "O", "O", "O", "O", "O", "Sc", "Sc", "Sc", "O", "O", "Sc", "Sc", "Sc", "Sc", "Sc", "Sc", "C", "C", "C", "C", "C", "C", "Co", "Co", "Co", "C", "C", "C", "C", "C", "C", "Sc", "Sc", "Sc", "Sc", "Sc", "Sc", "Sc", "Sc", "Sc", "C", "C", "C", "C", "C", "C", "Co", "Co", "Co", "C", "C", "C", "C", "C", "C", "Sc", "Sc", "Sc", "Sc", "Sc", "Sc", "Sc", "Sc", "Sc"], "cartesian_positions_angstrom": [[-9.214, 5.131, -15.356], [-4.157, 1.022, -15.386], [-5.333, 0.309, -15.39], [-10.441, 4.414, -15.244], [-1.83, 2.4, -15.177], [-12.725, 3.118, -15.108], [-10.832, 2.568, -14.851], [-7.276, 4.662, -14.915], [-2.281, 0.51, -14.786], [-4.184, 4.73, -14.559], [-7.702, 2.796, -14.544], [-5.444, 4.161, -14.466], [-8.956, 2.107, -14.412], [-0.313, -0.03, -14.289], [-11.245, 0.735, -14.245], [-7.214, 0.675, -13.968], [-3.734, 2.55, -13.833], [-12.141, 4.725, -13.587], [-9.236, 4.091, -13.204], [-0.767, 1.977, -13.128], [-2.698, 0.963, -12.818], [-5.566, 1.349, -12.828], [-6.361, 3.127, -12.732], [-5.918, 5.936, -12.601], [-10.106, 5.864, -12.643], [-2.978, 5.236, -12.543], [-9.914, 1.231, -12.498], [-1.542, 3.758, -12.097], [-10.889, 3.208, -12.132], [-4.618, 4.021, -11.869], [-7.755, 4.192, -11.699], [-10.636, 0.174, -10.763], [-1.441, -0.016, -10.695], [-4.531, 0.087, -10.586], [-10.714, 3.306, -10.283], [-1.544, 3.392, -10.226], [-4.559, 3.374, -10.126], [-9.117, 2.239, -10.158], [-6.142, 2.347, -10.106], [-7.68, 3.401, -10.041], [-3.043, 2.354, -9.978], [-12.225, 2.332, -9.91], [-2.95, 0.436, -9.571], [-12.146, 0.412, -9.578], [-9.278, 0.436, -9.438], [-5.882, 0.548, -9.365], [-10.478, 4.688, -9.069], [-1.463, 4.668, -8.868], [-4.565, 4.669, -8.813], [-7.607, 4.742, -8.809], [-7.59, 0.662, -8.323], [-1.516, 0.603, -8.144], [-10.641, 0.588, -8.096], [-4.513, 0.656, -8.046], [-3.04, 4.857, -7.426], [-9.103, 4.818, -7.46], [-12.208, 4.823, -7.381], [-6.058, 4.863, -7.374], [-9.108, 2.886, -7.3], [-6.081, 2.917, -7.245], [-3.012, 2.95, -7.177], [-12.142, 2.927, -7.183], [-1.514, 1.934, -6.818], [-7.589, 1.934, -6.836], [-10.631, 1.963, -6.789], [-4.534, 2.018, -6.757], [-1.535, 5.217, -6.276], [-10.62, 5.153, -6.344], [-7.618, 5.194, -6.289], [-4.55, 5.185, -6.272], [-10.622, 1.478, -5.055], [-7.602, 1.478, -5.088], [-4.563, 1.485, -5.041], [-1.516, 1.486, -5.061], [-1.519, 4.751, -4.484], [-10.634, 4.751, -4.484], [-7.596, 4.751, -4.484], [-4.557, 4.751, -4.484], [-12.153, 3.757, -4.196], [-9.115, 3.757, -4.196], [-6.076, 3.757, -4.196], [-3.038, 3.757, -4.196], [-12.153, 1.848, -3.866], [-9.115, 1.848, -3.866], [-6.076, 1.848, -3.866], [-3.038, 1.848, -3.866], [-1.519, 6.085, -3.178], [-10.634, 6.085, -3.178], [-7.596, 6.085, -3.178], [-4.557, 6.085, -3.178], [-10.634, 2.013, -2.462], [-7.596, 2.013, -2.462], [-4.557, 2.013, -2.462], [-1.519, 2.013, -2.462], [-10.634, 0.123, -1.775], [-7.596, 0.123, -1.775], [-4.557, 0.123, -1.775], [-1.519, 0.123, -1.775], [-12.153, 4.341, -1.445], [-9.115, 4.341, -1.445], [-6.076, 4.341, -1.445], [-3.038, 4.341, -1.445], [-10.634, 3.348, -1.156], [-7.596, 3.348, -1.156], [-4.557, 3.348, -1.156], [-1.519, 3.348, -1.156], [-12.153, 0.476, -0.616], [-9.115, 0.476, -0.616], [-6.076, 0.476, -0.616], [-3.038, 0.476, -0.616], [-10.634, 2.88, 0.616], [-7.596, 2.88, 0.616], [-4.557, 2.88, 0.616], [-1.519, 2.88, 0.616], [-12.153, 0.008, 1.156], [-9.115, 0.008, 1.156], [-6.076, 0.008, 1.156], [-3.038, 0.008, 1.156], [-12.153, 5.143, 1.445], [-9.115, 5.143, 1.445], [-6.076, 5.143, 1.445], [-3.038, 5.143, 1.445], [-12.153, 3.233, 1.775], [-9.115, 3.233, 1.775], [-6.076, 3.233, 1.775], [-3.038, 3.233, 1.775], [-12.153, 1.343, 2.462], [-9.115, 1.343, 2.462], [-6.076, 1.343, 2.462], [-3.038, 1.343, 2.462], [-10.634, 3.399, 3.178], [-7.596, 3.399, 3.178], [-4.557, 3.399, 3.178], [-1.519, 3.399, 3.178], [-10.634, 1.509, 3.866], [-7.596, 1.509, 3.866], [-4.557, 1.509, 3.866], [-1.519, 1.509, 3.866], [-12.153, 5.727, 4.196], [-9.115, 5.727, 4.196], [-6.076, 5.727, 4.196], [-3.038, 5.727, 4.196], [-10.634, 4.734, 4.484], [-7.596, 4.734, 4.484], [-4.557, 4.734, 4.484], [-1.519, 4.734, 4.484], [-12.16, 1.863, 5.051], [-9.11, 1.873, 5.047], [-6.066, 1.877, 5.074], [-3.048, 1.884, 5.067], [-10.615, 4.259, 6.249], [-7.58, 4.336, 6.298], [-4.575, 4.35, 6.37], [-1.525, 4.277, 6.29], [-9.143, 1.347, 6.768], [-6.096, 1.376, 6.802], [-3.011, 1.41, 6.803], [-12.146, 1.414, 6.805], [-10.657, 0.382, 7.161], [-1.518, 0.437, 7.196], [-7.604, 0.432, 7.207], [-4.544, 0.514, 7.345], [-9.123, 4.641, 7.394], [-12.128, 4.595, 7.386], [-2.985, 4.68, 7.437], [-6.118, 4.708, 7.466], [-9.138, 2.703, 8.079], [-12.146, 2.756, 8.09], [-2.993, 2.754, 8.184], [-6.158, 2.699, 8.21], [-10.59, 4.83, 8.731], [-7.529, 4.77, 8.874], [-1.65, 4.796, 8.955], [-4.621, 4.736, 9.072], [-4.569, 2.824, 9.204], [-7.786, 2.811, 9.446], [-10.633, 2.933, 9.486], [-1.479, 2.942, 9.661], [-1.456, 1.032, 9.938], [-10.598, 1.021, 9.927], [-10.624, 6.081, 10.075], [-7.511, 0.972, 10.124], [-4.459, 1.298, 10.253], [-13.617, 6.144, 10.236], [-4.503, 6.164, 10.26], [-7.444, 5.896, 10.414], [-12.078, 3.46, 10.519], [-9.124, 3.366, 10.649], [-2.302, 3.051, 11.55], [-10.798, 5.384, 11.798], [-4.346, 6.169, 12.113], [-1.52, 5.796, 12.125], [-5.334, 3.503, 12.394], [-12.536, 4.068, 12.376], [-3.965, 2.048, 12.407], [-7.546, 0.098, 12.579], [-11.348, 2.252, 12.707], [-8.429, 1.808, 12.732], [-9.618, 3.384, 12.695], [-1.127, 1.33, 12.959], [-6.091, 5.309, 13.103], [-3.204, 4.633, 13.498], [-10.26, 0.603, 13.588], [-6.715, 2.574, 13.775], [-4.949, 1.151, 14.304], [-1.463, 3.25, 14.3], [-2.678, 2.523, 14.321], [-10.022, 5.22, 14.348], [-6.192, 0.443, 14.353], [-11.266, 4.61, 14.416], [-8.155, 4.704, 14.675], [-11.662, 2.701, 14.671], [-3.075, 0.675, 14.781], [-1.187, 0.132, 15.003], [-12.112, 0.842, 15.107], [-4.988, 4.946, 15.113], [-8.599, 2.928, 15.197], [-6.23, 4.226, 15.18], [-9.776, 2.207, 15.201], [-13.096, 4.871, 15.753], [-8.038, 0.764, 15.832], [-4.446, 2.847, 15.801], [-1.522, 2.068, 16.389], [-10.21, 4.098, 16.466], [-6.61, 6.141, 16.405], [-3.679, 5.393, 17.037], [-10.831, 1.301, 17.04], [-7.233, 3.349, 17.048], [-1.925, 3.974, 17.729], [-10.561, 6.023, 17.686], [-5.469, 1.94, 17.682], [-3.139, 3.256, 17.72], [-11.798, 5.325, 17.735], [-6.695, 1.222, 17.691], [-12.221, 3.48, 18.142], [-8.652, 5.522, 18.098], [-3.557, 1.424, 18.094], [-0.487, 1.652, 18.55], [-9.087, 3.684, 18.496], [-5.497, 5.705, 18.474], [-1.702, 0.927, 18.53], [-10.319, 2.964, 18.528], [-6.737, 5.005, 18.49], [-1.464, 5.64, 19.204], [-8.564, 1.56, 19.127], [-4.941, 3.614, 19.17], [-2.101, 2.835, 19.912], [-10.693, 4.877, 19.796], [-5.554, 0.798, 19.734], [-4.178, 6.167, 20.514], [-11.352, 2.07, 20.434], [-7.748, 4.145, 20.329]]}, "structure_relaxed_in_r2scan": {"lattice_angstrom": [[-1.519, 6.128, 0.0], [-12.153, 0.0, 0.0], [-2.126, 1.413, 36.343]], "species": ["C", "C", "C", "C", "C", "C", "Co", "Co", "Co", "C", "C", "C", "C", "C", "C", "Sc", "Sc", "Sc", "Sc", "Sc", "O", "O", "Sc", "Sc", "O", "Sc", "Sc", "O", "O", "O", "O", "O", "O", "O", "Ga", "Ga", "Ga", "O", "O", "Ga", "O", "O", "Ga", "Ga", "Ga", "Ga", "O", "O", "O", "O", "O", "O", "O", "O", "Ga", "Ga", "Ga", "Ga", "O", "O", "O", "O", "Ga", "Ga", "Ga", "Ga", "O", "O", "O", "O", "O", "O", "O", "O", "Ga", "Ga", "Ga", "Ga", "O", "O", "O", "O", "Ga", "Ga", "Ga", "Ga", "O", "O", "O", "O", "O", "O", "O", "O", "Ga", "Ga", "Ga", "Ga", "O", "O", "O", "O", "Ga", "Ga", "Ga", "Ga", "O", "O", "O", "O", "O", "O", "O", "O", "Ga", "Ga", "Ga", "Ga", "O", "O", "O", "O", "Ga", "Ga", "Ga", "Ga", "O", "O", "O", "O", "O", "O", "O", "O", "Ga", "Ga", "Ga", "Ga", "O", "O", "O", "O", "Ga", "Ga", "Ga", "Ga", "O", "O", "O", "O", "O", "O", "O", "O", "Ga", "Ga", "Ga", "Ga", "O", "O", "O", "O", "Ga", "Ga", "Ga", "Ga", "O", "O", "O", "O", "O", "O", "O", "O", "Ga", "Ga", "Ga", "Ga", "O", "O", "Ga", "O", "O", "Ga", "Ga", "Ga", "O", "O", "O", "O", "O", "O", "O", "Sc", "Sc", "Sc", "O", "O", "Sc", "Sc", "Sc", "Sc", "Sc", "Sc", "C", "C", "C", "C", "C", "C", "Co", "Co", "Co", "C", "C", "C", "C", "C", "C", "Sc", "Sc", "Sc", "Sc", "Sc", "Sc", "Sc", "Sc", "Sc", "C", "C", "C", "C", "C", "C", "Co", "Co", "Co", "C", "C", "C", "C", "C", "C", "Sc", "Sc", "Sc", "Sc", "Sc", "Sc", "Sc", "Sc", "Sc"], "cartesian_positions_angstrom": [[-9.065, 5.335, -15.291], [-4.006, 1.258, -15.28], [-5.186, 0.51, -15.27], [-10.297, 4.616, -15.239], [-1.649, 2.602, -15.169], [-12.583, 3.325, -15.083], [-10.696, 2.788, -14.838], [-7.144, 4.856, -14.782], [-2.093, 0.737, -14.738], [-4.036, 4.969, -14.471], [-7.587, 3.016, -14.425], [-5.27, 4.333, -14.409], [-8.824, 2.304, -14.389], [-0.144, 0.195, -14.428], [-11.108, 0.937, -14.449], [-7.088, 0.886, -13.879], [-3.528, 2.857, -13.648], [-12.094, 4.991, -13.527], [-9.203, 4.27, -13.175], [-0.467, 2.11, -13.031], [-2.376, 1.184, -12.765], [-5.431, 1.597, -12.815], [-6.222, 3.377, -12.52], [-5.634, 6.237, -12.981], [-10.091, 6.02, -12.616], [-2.716, 5.52, -12.376], [-9.86, 1.411, -12.507], [-1.491, 3.79, -12.122], [-10.818, 3.33, -12.043], [-4.325, 4.07, -11.902], [-7.971, 4.165, -11.492], [-11.497, 0.425, -11.862], [-1.596, -0.034, -10.483], [-4.462, -0.114, -10.869], [-10.715, 3.217, -10.206], [-1.584, 3.34, -10.27], [-4.534, 3.436, -10.149], [-9.184, 2.007, -10.192], [-6.106, 2.508, -10.366], [-7.716, 3.179, -9.922], [-3.081, 2.333, -9.954], [-12.26, 2.288, -9.922], [-3.166, 0.427, -9.538], [-12.31, 0.446, -9.397], [-8.456, 0.291, -9.61], [-6.209, -0.132, -10.371], [-10.628, 4.676, -9.078], [-1.456, 4.648, -8.941], [-4.587, 4.632, -8.756], [-7.657, 4.606, -8.776], [-7.755, 0.564, -7.907], [-1.536, 0.59, -8.005], [-10.75, 0.574, -8.184], [-4.478, 0.587, -8.11], [-3.097, 4.852, -7.377], [-9.091, 4.864, -7.335], [-12.192, 4.855, -7.494], [-6.085, 4.882, -7.443], [-9.146, 2.925, -7.228], [-6.1, 2.915, -7.183], [-3.052, 2.949, -7.115], [-12.149, 2.939, -7.173], [-1.528, 1.985, -6.792], [-7.616, 1.977, -6.766], [-10.656, 1.899, -6.866], [-4.569, 1.921, -6.852], [-1.53, 5.151, -6.278], [-10.68, 5.115, -6.291], [-7.582, 5.197, -6.24], [-4.592, 5.197, -6.232], [-10.628, 1.503, -5.059], [-7.606, 1.501, -5.009], [-4.567, 1.516, -5.043], [-1.514, 1.507, -5.02], [-1.519, 4.751, -4.484], [-10.634, 4.751, -4.484], [-7.596, 4.751, -4.484], [-4.557, 4.751, -4.484], [-12.153, 3.757, -4.196], [-9.115, 3.757, -4.196], [-6.076, 3.757, -4.196], [-3.038, 3.757, -4.196], [-12.153, 1.848, -3.866], [-9.115, 1.848, -3.866], [-6.076, 1.848, -3.866], [-3.038, 1.848, -3.866], [-1.519, 6.085, -3.178], [-10.634, 6.085, -3.178], [-7.596, 6.085, -3.178], [-4.557, 6.085, -3.178], [-10.634, 2.013, -2.462], [-7.596, 2.013, -2.462], [-4.557, 2.013, -2.462], [-1.519, 2.013, -2.462], [-10.634, 0.123, -1.775], [-7.596, 0.123, -1.775], [-4.557, 0.123, -1.775], [-1.519, 0.123, -1.775], [-12.153, 4.341, -1.445], [-9.115, 4.341, -1.445], [-6.076, 4.341, -1.445], [-3.038, 4.341, -1.445], [-10.634, 3.348, -1.156], [-7.596, 3.348, -1.156], [-4.557, 3.348, -1.156], [-1.519, 3.348, -1.156], [-12.153, 0.476, -0.616], [-9.115, 0.476, -0.616], [-6.076, 0.476, -0.616], [-3.038, 0.476, -0.616], [-10.634, 2.88, 0.616], [-7.596, 2.88, 0.616], [-4.557, 2.88, 0.616], [-1.519, 2.88, 0.616], [-12.153, 0.008, 1.156], [-9.115, 0.008, 1.156], [-6.076, 0.008, 1.156], [-3.038, 0.008, 1.156], [-12.153, 5.143, 1.445], [-9.115, 5.143, 1.445], [-6.076, 5.143, 1.445], [-3.038, 5.143, 1.445], [-12.153, 3.233, 1.775], [-9.115, 3.233, 1.775], [-6.076, 3.233, 1.775], [-3.038, 3.233, 1.775], [-12.153, 1.343, 2.462], [-9.115, 1.343, 2.462], [-6.076, 1.343, 2.462], [-3.038, 1.343, 2.462], [-10.634, 3.399, 3.178], [-7.596, 3.399, 3.178], [-4.557, 3.399, 3.178], [-1.519, 3.399, 3.178], [-10.634, 1.509, 3.866], [-7.596, 1.509, 3.866], [-4.557, 1.509, 3.866], [-1.519, 1.509, 3.866], [-12.153, 5.727, 4.196], [-9.115, 5.727, 4.196], [-6.076, 5.727, 4.196], [-3.038, 5.727, 4.196], [-10.634, 4.734, 4.484], [-7.596, 4.734, 4.484], [-4.557, 4.734, 4.484], [-1.519, 4.734, 4.484], [-12.157, 1.845, 5.022], [-9.116, 1.856, 5.039], [-6.068, 1.84, 5.005], [-3.035, 1.866, 5.034], [-10.558, 4.237, 6.238], [-7.625, 4.287, 6.246], [-4.526, 4.371, 6.289], [-1.488, 4.326, 6.268], [-9.1, 1.456, 6.841], [-6.048, 1.356, 6.774], [-3.015, 1.427, 6.824], [-12.148, 1.335, 6.783], [-10.604, 0.406, 7.113], [-1.524, 0.39, 7.154], [-7.599, 0.451, 7.134], [-4.51, 0.422, 7.172], [-9.071, 4.664, 7.49], [-12.077, 4.608, 7.327], [-3.02, 4.595, 7.45], [-6.122, 4.637, 7.395], [-9.099, 2.698, 8.254], [-12.137, 2.729, 8.013], [-2.923, 2.764, 8.099], [-5.952, 2.791, 7.865], [-10.67, 4.79, 8.723], [-7.595, 4.966, 8.751], [-1.689, 4.818, 8.926], [-4.728, 4.739, 9.134], [-5.467, 3.001, 9.661], [-7.825, 2.745, 9.947], [-10.694, 2.883, 9.512], [-1.485, 2.889, 9.362], [-1.559, 1.052, 9.909], [-10.731, 0.969, 9.954], [-10.833, 5.939, 10.134], [-7.728, 0.743, 10.317], [-4.576, 1.394, 10.236], [-13.774, 6.115, 10.252], [-4.655, 6.272, 10.162], [-7.519, 5.891, 10.374], [-12.234, 3.387, 10.47], [-9.341, 3.388, 10.796], [-2.348, 2.934, 11.835], [-11.007, 5.308, 11.882], [-4.51, 6.142, 12.02], [-1.7, 5.7, 12.115], [-5.3, 3.494, 12.523], [-12.679, 3.953, 12.368], [-4.019, 1.953, 12.395], [-7.686, 0.019, 12.535], [-11.497, 2.173, 12.735], [-8.521, 1.741, 12.785], [-9.767, 3.287, 12.864], [-1.263, 1.246, 12.974], [-6.166, 5.248, 13.111], [-3.304, 4.505, 13.463], [-10.363, 0.515, 13.61], [-6.794, 2.502, 13.779], [-5.057, 1.078, 14.317], [-1.586, 3.168, 14.393], [-2.772, 2.433, 14.403], [-10.142, 5.166, 14.386], [-6.29, 0.361, 14.351], [-11.367, 4.522, 14.435], [-8.254, 4.638, 14.686], [-11.784, 2.63, 14.693], [-3.189, 0.59, 14.781], [-1.3, 0.046, 15.034], [-12.233, 0.765, 15.127], [-5.107, 4.886, 15.17], [-8.694, 2.863, 15.2], [-6.338, 4.16, 15.208], [-9.869, 2.119, 15.243], [-13.219, 4.805, 15.776], [-8.143, 0.705, 15.83], [-4.564, 2.774, 15.822], [-1.627, 1.993, 16.436], [-10.308, 4.032, 16.485], [-6.73, 6.081, 16.446], [-3.794, 5.334, 17.074], [-10.908, 1.233, 17.072], [-7.345, 3.285, 17.088], [-2.043, 3.928, 17.725], [-10.662, 5.968, 17.727], [-5.583, 1.888, 17.72], [-3.261, 3.206, 17.736], [-11.889, 5.249, 17.741], [-6.804, 1.162, 17.731], [-12.322, 3.415, 18.152], [-8.758, 5.459, 18.146], [-3.683, 1.372, 18.138], [-0.591, 1.581, 18.556], [-9.194, 3.627, 18.553], [-5.632, 5.665, 18.541], [-1.809, 0.857, 18.57], [-10.417, 2.901, 18.568], [-6.858, 4.949, 18.559], [-1.581, 5.581, 19.217], [-8.656, 1.506, 19.191], [-5.095, 3.554, 19.221], [-2.225, 2.787, 19.865], [-10.794, 4.83, 19.831], [-5.69, 0.758, 19.814], [-4.31, 6.104, 20.525], [-11.444, 2.011, 20.457], [-7.85, 4.088, 20.461]]}}, {"contact_face": "(101)", "contact_strains_percent": [-0.8, -6.5], "area_angstrom2": 74.5, "formula": "C36Co9Ga64O107Sc36", "electron_barrier_eV": -0.03, "hole_barrier_eV": 4.21, "interface_energy_J_per_m2": -3.91, "rough_electron_barriers_at_the_semiconductors_upper_and_lower_faces_from_the_field_in_its_middle_eV": [-0.26, 0.2], "k_mesh": [4, 2, 1], "largest_force_eV_per_angstrom": 0.115, "relaxation_settled": true, "thickest_mixed_layer_angstrom": 0.6, "contact_atoms": 81, "contact_atoms_over_3.6_angstrom_from_the_semiconductors": 29, "structure_from_the_learned_potential": {"lattice_angstrom": [[-1.519, 6.128, 0.0], [-12.153, 0.0, 0.0], [-1.454, -0.052, 36.322]], "species": ["C", "C", "C", "C", "C", "C", "Co", "Co", "Co", "C", "C", "C", "C", "C", "C", "Sc", "Sc", "Sc", "Sc", "Sc", "Sc", "O", "O", "O", "Sc", "O", "Sc", "Sc", "O", "O", "O", "O", "O", "Ga", "Ga", "O", "O", "Ga", "O", "Ga", "O", "Ga", "Ga", "Ga", "Ga", "O", "O", "O", "O", "O", "O", "O", "O", "Ga", "Ga", "Ga", "Ga", "O", "O", "O", "O", "Ga", "Ga", "Ga", "Ga", "O", "O", "O", "O", "O", "O", "O", "O", "Ga", "Ga", "Ga", "Ga", "O", "O", "O", "O", "Ga", "Ga", "Ga", "Ga", "O", "O", "O", "O", "O", "O", "O", "O", "Ga", "Ga", "Ga", "Ga", "O", "O", "O", "O", "Ga", "Ga", "Ga", "Ga", "O", "O", "O", "O", "O", "O", "O", "O", "Ga", "Ga", "Ga", "Ga", "O", "O", "O", "O", "Ga", "Ga", "Ga", "Ga", "O", "O", "O", "O", "O", "O", "O", "O", "Ga", "Ga", "Ga", "Ga", "O", "O", "O", "O", "Ga", "Ga", "Ga", "Ga", "O", "O", "O", "O", "O", "O", "O", "O", "Ga", "Ga", "Ga", "Ga", "O", "O", "O", "O", "Ga", "Ga", "Ga", "Ga", "O", "O", "O", "O", "O", "O", "O", "O", "Ga", "Ga", "Ga", "Ga", "O", "O", "O", "Ga", "Ga", "O", "Ga", "Ga", "O", "O", "O", "O", "O", "O", "O", "Sc", "O", "Sc", "Sc", "Sc", "O", "Sc", "O", "Sc", "Sc", "Sc", "Sc", "C", "C", "C", "C", "C", "C", "Co", "Co", "Co", "C", "C", "C", "C", "C", "C", "Sc", "Sc", "Sc", "Sc", "Sc", "Sc", "Sc", "Sc", "Sc", "C", "C", "C", "C", "C", "C", "Co", "Co", "Co", "C", "C", "C", "C", "C", "C", "Sc", "Sc", "Sc", "Sc", "Sc", "Sc", "Sc", "Sc", "Sc"], "cartesian_positions_angstrom": [[-3.615, 1.012, -15.181], [-2.435, 1.744, -15.157], [-11.016, 3.734, -15.095], [-12.242, 3.012, -15.103], [-7.457, 5.746, -15.086], [-8.683, 5.035, -15.007], [-2.012, 3.558, -14.791], [-5.48, 1.472, -14.62], [-10.576, 5.549, -14.594], [-5.084, 3.39, -14.376], [-3.868, 4.066, -14.386], [-1.577, 5.409, -14.336], [-12.492, 6.067, -14.25], [-7.426, 1.975, -14.153], [-8.651, 1.234, -14.146], [-9.191, 3.328, -13.548], [-5.585, 5.517, -13.532], [-0.564, 1.377, -13.502], [-12.144, 4.118, -12.996], [-6.983, 0.041, -12.913], [-3.418, 2.267, -12.878], [-2.42, 0.563, -12.723], [-5.116, 1.032, -12.592], [-10.951, 2.541, -12.527], [-6.245, 2.811, -12.345], [-7.41, 4.468, -12.337], [-2.892, 5.095, -12.269], [-10.142, 0.671, -12.151], [-1.688, 3.352, -11.996], [-4.527, 3.885, -11.753], [-12.163, 0.253, -11.455], [-11.42, 4.921, -11.27], [-7.369, 0.037, -10.759], [-8.344, 4.269, -10.548], [-10.551, 3.339, -10.43], [-9.697, 1.522, -10.417], [-6.09, 2.319, -10.216], [-1.485, 3.292, -10.108], [-3.071, 2.368, -9.959], [-4.612, 3.354, -9.936], [-12.089, 2.419, -9.805], [-3.006, 0.388, -9.696], [-12.097, 0.537, -9.5], [-8.99, 0.218, -9.434], [-6.147, 0.671, -9.321], [-1.544, 4.745, -8.972], [-7.542, 4.834, -8.924], [-10.582, 4.602, -8.764], [-4.574, 4.589, -8.638], [-1.465, 0.623, -8.195], [-4.578, 0.695, -8.184], [-10.64, 0.536, -8.149], [-7.63, 0.659, -8.103], [-6.081, 4.866, -7.432], [-12.136, 4.808, -7.407], [-3.044, 4.87, -7.399], [-9.119, 4.792, -7.398], [-9.129, 2.884, -7.25], [-6.09, 2.918, -7.204], [-3.005, 2.94, -7.14], [-12.156, 2.918, -7.114], [-10.644, 1.905, -6.835], [-1.515, 1.916, -6.808], [-4.541, 1.989, -6.797], [-7.608, 1.994, -6.769], [-1.514, 5.194, -6.291], [-10.62, 5.21, -6.261], [-7.603, 5.166, -6.296], [-4.57, 5.263, -6.25], [-10.626, 1.485, -5.06], [-7.597, 1.482, -5.039], [-4.565, 1.491, -5.052], [-1.518, 1.465, -5.045], [-1.519, 4.751, -4.484], [-10.634, 4.751, -4.484], [-7.596, 4.751, -4.484], [-4.557, 4.751, -4.484], [-12.153, 3.757, -4.196], [-9.115, 3.757, -4.196], [-6.076, 3.757, -4.196], [-3.038, 3.757, -4.196], [-12.153, 1.848, -3.866], [-9.115, 1.848, -3.866], [-6.076, 1.848, -3.866], [-3.038, 1.848, -3.866], [-1.519, 6.085, -3.178], [-10.634, 6.085, -3.178], [-7.596, 6.085, -3.178], [-4.557, 6.085, -3.178], [-10.634, 2.013, -2.462], [-7.596, 2.013, -2.462], [-4.557, 2.013, -2.462], [-1.519, 2.013, -2.462], [-10.634, 0.123, -1.775], [-7.596, 0.123, -1.775], [-4.557, 0.123, -1.775], [-1.519, 0.123, -1.775], [-12.153, 4.341, -1.445], [-9.115, 4.341, -1.445], [-6.076, 4.341, -1.445], [-3.038, 4.341, -1.445], [-10.634, 3.348, -1.156], [-7.596, 3.348, -1.156], [-4.557, 3.348, -1.156], [-1.519, 3.348, -1.156], [-12.153, 0.476, -0.616], [-9.115, 0.476, -0.616], [-6.076, 0.476, -0.616], [-3.038, 0.476, -0.616], [-10.634, 2.88, 0.616], [-7.596, 2.88, 0.616], [-4.557, 2.88, 0.616], [-1.519, 2.88, 0.616], [-12.153, 0.008, 1.156], [-9.115, 0.008, 1.156], [-6.076, 0.008, 1.156], [-3.038, 0.008, 1.156], [-12.153, 5.143, 1.445], [-9.115, 5.143, 1.445], [-6.076, 5.143, 1.445], [-3.038, 5.143, 1.445], [-12.153, 3.233, 1.775], [-9.115, 3.233, 1.775], [-6.076, 3.233, 1.775], [-3.038, 3.233, 1.775], [-12.153, 1.343, 2.462], [-9.115, 1.343, 2.462], [-6.076, 1.343, 2.462], [-3.038, 1.343, 2.462], [-10.634, 3.399, 3.178], [-7.596, 3.399, 3.178], [-4.557, 3.399, 3.178], [-1.519, 3.399, 3.178], [-10.634, 1.509, 3.866], [-7.596, 1.509, 3.866], [-4.557, 1.509, 3.866], [-1.519, 1.509, 3.866], [-12.153, 5.727, 4.196], [-9.115, 5.727, 4.196], [-6.076, 5.727, 4.196], [-3.038, 5.727, 4.196], [-10.634, 4.734, 4.484], [-7.596, 4.734, 4.484], [-4.557, 4.734, 4.484], [-1.519, 4.734, 4.484], [-12.15, 1.871, 5.05], [-9.115, 1.88, 5.062], [-6.081, 1.88, 5.08], [-3.039, 1.864, 5.048], [-10.626, 4.309, 6.292], [-7.586, 4.311, 6.329], [-4.586, 4.31, 6.3], [-1.504, 4.277, 6.259], [-3.033, 1.345, 6.775], [-12.16, 1.376, 6.78], [-9.113, 1.41, 6.803], [-6.089, 1.446, 6.842], [-1.51, 0.383, 7.178], [-7.596, 0.452, 7.228], [-4.582, 0.456, 7.241], [-10.63, 0.444, 7.249], [-3.025, 4.597, 7.365], [-12.165, 4.639, 7.384], [-9.112, 4.664, 7.419], [-6.078, 4.672, 7.473], [-3.031, 2.727, 8.037], [-12.154, 2.723, 8.086], [-9.119, 2.74, 8.156], [-6.094, 2.756, 8.255], [-1.498, 4.747, 8.798], [-10.616, 4.834, 8.851], [-4.665, 4.804, 8.906], [-7.629, 4.804, 9.006], [-4.468, 2.863, 9.35], [-10.668, 2.919, 9.343], [-1.505, 2.892, 9.594], [-7.629, 2.983, 9.67], [-1.602, 0.986, 9.926], [-7.534, 1.063, 9.996], [-4.58, 1.065, 10.051], [-1.655, 6.04, 10.07], [-9.077, 0.041, 10.106], [-10.726, 0.92, 10.171], [-4.621, 6.098, 10.257], [-7.566, 6.125, 10.299], [-3.111, 3.33, 10.533], [-12.075, 3.118, 10.667], [-9.245, 3.095, 10.785], [-6.519, 3.189, 11.264], [-1.85, 5.387, 11.803], [-8.909, 0.127, 11.965], [-4.695, 5.539, 12.035], [-10.666, 2.443, 11.996], [-7.632, 6.019, 12.211], [-7.365, 1.621, 12.419], [-3.356, 3.774, 12.48], [-12.217, 5.633, 12.772], [-2.34, 2.088, 12.833], [-6.384, 4.4, 12.957], [-11.254, 3.948, 13.04], [-1.431, 0.36, 13.284], [-4.279, 1.094, 13.68], [-9.499, 5.08, 13.731], [-0.813, 3.1, 14.049], [-6.125, 2.454, 14.261], [-4.875, 3.188, 14.29], [-8.469, 1.162, 14.486], [-2.559, 4.545, 14.537], [-9.649, 0.482, 14.576], [-1.321, 5.229, 14.644], [-8.044, 3.006, 14.694], [-11.518, 0.995, 14.837], [-4.457, 5.013, 14.888], [-7.598, 4.843, 15.099], [-6.365, 5.55, 15.122], [-9.887, 3.469, 15.346], [-2.532, 0.72, 15.335], [-11.066, 2.766, 15.421], [-1.311, 1.443, 15.425], [-6.602, 0.824, 15.827], [-11.634, 4.93, 16.039], [-3.108, 2.848, 15.966], [-6.023, 3.61, 16.441], [-9.484, 1.592, 16.641], [-2.413, 5.677, 16.622], [-3.87, 0.289, 17.161], [-8.874, 4.4, 17.192], [-12.428, 2.339, 17.256], [-5.626, 1.713, 17.762], [-10.648, 5.791, 17.922], [-2.055, 3.75, 17.852], [-4.396, 2.424, 17.825], [-7.905, 0.379, 17.867], [-12.972, 4.454, 17.909], [-7.486, 2.215, 18.231], [-11.015, 0.163, 18.328], [-3.963, 4.26, 18.23], [-7.074, 4.058, 18.601], [-10.589, 1.991, 18.734], [-3.528, 6.1, 18.642], [-5.847, 4.765, 18.615], [-9.367, 2.72, 18.7], [-0.773, 0.673, 18.722], [-6.1, 0.042, 19.309], [-11.127, 4.121, 19.374], [-2.549, 2.091, 19.301], [-5.503, 2.848, 19.872], [-8.979, 0.808, 20.028], [-1.904, 4.882, 19.954], [-4.836, 5.685, 20.532], [-8.368, 3.587, 20.618], [-11.937, 1.552, 20.615]]}, "structure_relaxed_in_r2scan": {"lattice_angstrom": [[-1.519, 6.128, 0.0], [-12.153, 0.0, 0.0], [-1.36, -0.057, 36.158]], "species": ["C", "C", "C", "C", "C", "C", "Co", "Co", "Co", "C", "C", "C", "C", "C", "C", "Sc", "Sc", "Sc", "Sc", "Sc", "Sc", "O", "O", "O", "Sc", "O", "Sc", "Sc", "O", "O", "O", "O", "O", "Ga", "Ga", "O", "O", "Ga", "O", "Ga", "O", "Ga", "Ga", "Ga", "Ga", "O", "O", "O", "O", "O", "O", "O", "O", "Ga", "Ga", "Ga", "Ga", "O", "O", "O", "O", "Ga", "Ga", "Ga", "Ga", "O", "O", "O", "O", "O", "O", "O", "O", "Ga", "Ga", "Ga", "Ga", "O", "O", "O", "O", "Ga", "Ga", "Ga", "Ga", "O", "O", "O", "O", "O", "O", "O", "O", "Ga", "Ga", "Ga", "Ga", "O", "O", "O", "O", "Ga", "Ga", "Ga", "Ga", "O", "O", "O", "O", "O", "O", "O", "O", "Ga", "Ga", "Ga", "Ga", "O", "O", "O", "O", "Ga", "Ga", "Ga", "Ga", "O", "O", "O", "O", "O", "O", "O", "O", "Ga", "Ga", "Ga", "Ga", "O", "O", "O", "O", "Ga", "Ga", "Ga", "Ga", "O", "O", "O", "O", "O", "O", "O", "O", "Ga", "Ga", "Ga", "Ga", "O", "O", "O", "O", "Ga", "Ga", "Ga", "Ga", "O", "O", "O", "O", "O", "O", "O", "O", "Ga", "Ga", "Ga", "Ga", "O", "O", "O", "Ga", "Ga", "O", "Ga", "Ga", "O", "O", "O", "O", "O", "O", "O", "Sc", "O", "Sc", "Sc", "Sc", "O", "Sc", "O", "Sc", "Sc", "Sc", "Sc", "C", "C", "C", "C", "C", "C", "Co", "Co", "Co", "C", "C", "C", "C", "C", "C", "Sc", "Sc", "Sc", "Sc", "Sc", "Sc", "Sc", "Sc", "Sc", "C", "C", "C", "C", "C", "C", "Co", "Co", "Co", "C", "C", "C", "C", "C", "C", "Sc", "Sc", "Sc", "Sc", "Sc", "Sc", "Sc", "Sc", "Sc"], "cartesian_positions_angstrom": [[-3.559, 0.946, -15.162], [-2.37, 1.692, -15.131], [-10.97, 3.688, -15.067], [-12.186, 2.948, -15.099], [-7.417, 5.69, -15.07], [-8.648, 4.982, -15.001], [-1.956, 3.508, -14.771], [-5.448, 1.424, -14.588], [-10.532, 5.492, -14.568], [-5.037, 3.351, -14.356], [-3.814, 4.024, -14.36], [-1.526, 5.343, -14.317], [-12.451, 6.028, -14.238], [-7.395, 1.934, -14.132], [-8.606, 1.169, -14.132], [-9.142, 3.272, -13.544], [-5.517, 5.475, -13.534], [-0.532, 1.331, -13.505], [-12.11, 4.066, -13.01], [-6.93, -0.012, -12.933], [-3.369, 2.189, -12.932], [-2.372, 0.51, -12.679], [-5.099, 0.992, -12.598], [-10.892, 2.526, -12.483], [-6.184, 2.78, -12.36], [-7.477, 4.352, -12.283], [-2.812, 4.999, -12.396], [-10.154, 0.62, -12.175], [-1.63, 3.292, -11.935], [-4.457, 3.84, -11.766], [-12.146, 0.178, -11.403], [-11.352, 4.897, -11.248], [-7.307, 0.01, -10.733], [-8.319, 4.219, -10.488], [-10.518, 3.265, -10.482], [-9.605, 1.492, -10.462], [-6.084, 2.356, -10.197], [-1.436, 3.278, -10.084], [-3.029, 2.4, -9.8], [-4.577, 3.369, -9.954], [-12.043, 2.395, -9.774], [-3.194, 0.439, -9.699], [-12.093, 0.517, -9.492], [-8.936, 0.14, -9.526], [-6.114, 0.676, -9.345], [-1.51, 4.724, -8.917], [-7.538, 4.811, -8.855], [-10.576, 4.606, -8.709], [-4.56, 4.584, -8.623], [-1.482, 0.614, -8.206], [-4.609, 0.699, -8.093], [-10.645, 0.551, -8.142], [-7.612, 0.665, -8.118], [-6.082, 4.876, -7.426], [-12.129, 4.825, -7.421], [-3.035, 4.879, -7.416], [-9.114, 4.814, -7.39], [-9.128, 2.902, -7.168], [-6.093, 2.942, -7.12], [-3.002, 2.958, -7.044], [-12.161, 2.928, -7.065], [-10.647, 1.908, -6.847], [-1.516, 1.905, -6.823], [-4.543, 2.014, -6.768], [-7.609, 1.975, -6.785], [-1.51, 5.211, -6.271], [-10.62, 5.238, -6.234], [-7.606, 5.191, -6.264], [-4.564, 5.277, -6.231], [-10.628, 1.503, -5.042], [-7.594, 1.498, -5.021], [-4.565, 1.503, -5.013], [-1.517, 1.479, -5.027], [-1.519, 4.751, -4.484], [-10.634, 4.751, -4.484], [-7.596, 4.751, -4.484], [-4.557, 4.751, -4.484], [-12.153, 3.757, -4.196], [-9.115, 3.757, -4.196], [-6.076, 3.757, -4.196], [-3.038, 3.757, -4.196], [-12.153, 1.848, -3.866], [-9.115, 1.848, -3.866], [-6.076, 1.848, -3.866], [-3.038, 1.848, -3.866], [-1.519, 6.085, -3.178], [-10.634, 6.085, -3.178], [-7.596, 6.085, -3.178], [-4.557, 6.085, -3.178], [-10.634, 2.013, -2.462], [-7.596, 2.013, -2.462], [-4.557, 2.013, -2.462], [-1.519, 2.013, -2.462], [-10.634, 0.123, -1.775], [-7.596, 0.123, -1.775], [-4.557, 0.123, -1.775], [-1.519, 0.123, -1.775], [-12.153, 4.341, -1.445], [-9.115, 4.341, -1.445], [-6.076, 4.341, -1.445], [-3.038, 4.341, -1.445], [-10.634, 3.348, -1.156], [-7.596, 3.348, -1.156], [-4.557, 3.348, -1.156], [-1.519, 3.348, -1.156], [-12.153, 0.476, -0.616], [-9.115, 0.476, -0.616], [-6.076, 0.476, -0.616], [-3.038, 0.476, -0.616], [-10.634, 2.88, 0.616], [-7.596, 2.88, 0.616], [-4.557, 2.88, 0.616], [-1.519, 2.88, 0.616], [-12.153, 0.008, 1.156], [-9.115, 0.008, 1.156], [-6.076, 0.008, 1.156], [-3.038, 0.008, 1.156], [-12.153, 5.143, 1.445], [-9.115, 5.143, 1.445], [-6.076, 5.143, 1.445], [-3.038, 5.143, 1.445], [-12.153, 3.233, 1.775], [-9.115, 3.233, 1.775], [-6.076, 3.233, 1.775], [-3.038, 3.233, 1.775], [-12.153, 1.343, 2.462], [-9.115, 1.343, 2.462], [-6.076, 1.343, 2.462], [-3.038, 1.343, 2.462], [-10.634, 3.399, 3.178], [-7.596, 3.399, 3.178], [-4.557, 3.399, 3.178], [-1.519, 3.399, 3.178], [-10.634, 1.509, 3.866], [-7.596, 1.509, 3.866], [-4.557, 1.509, 3.866], [-1.519, 1.509, 3.866], [-12.153, 5.727, 4.196], [-9.115, 5.727, 4.196], [-6.076, 5.727, 4.196], [-3.038, 5.727, 4.196], [-10.634, 4.734, 4.484], [-7.596, 4.734, 4.484], [-4.557, 4.734, 4.484], [-1.519, 4.734, 4.484], [-12.148, 1.847, 5.03], [-9.113, 1.858, 5.044], [-6.084, 1.859, 5.047], [-3.046, 1.849, 5.014], [-10.631, 4.267, 6.263], [-7.606, 4.291, 6.289], [-4.585, 4.284, 6.251], [-1.507, 4.227, 6.22], [-3.043, 1.36, 6.774], [-12.146, 1.402, 6.813], [-9.126, 1.422, 6.83], [-6.104, 1.412, 6.829], [-1.516, 0.386, 7.066], [-7.611, 0.408, 7.147], [-4.589, 0.417, 7.129], [-10.627, 0.396, 7.135], [-3.032, 4.596, 7.354], [-12.162, 4.583, 7.406], [-9.142, 4.601, 7.447], [-6.084, 4.638, 7.431], [-3.08, 2.727, 8.009], [-12.133, 2.73, 8.108], [-9.11, 2.732, 8.174], [-6.087, 2.748, 8.167], [-1.56, 4.789, 8.701], [-10.586, 4.826, 8.877], [-4.661, 4.813, 8.825], [-7.612, 4.773, 8.932], [-4.55, 2.869, 9.364], [-10.724, 2.96, 9.737], [-1.529, 2.926, 9.574], [-7.676, 2.968, 9.654], [-1.579, 1.006, 9.841], [-7.46, 1.05, 9.907], [-4.553, 1.033, 9.954], [-1.623, 6.076, 9.998], [-9.074, 0.152, 10.016], [-10.727, 0.961, 10.007], [-4.574, 6.109, 10.182], [-7.518, 6.089, 10.199], [-3.157, 3.318, 10.472], [-12.261, 3.385, 10.678], [-9.16, 3.019, 10.886], [-6.318, 3.165, 11.074], [-1.828, 5.378, 11.695], [-8.864, 0.245, 11.867], [-4.642, 5.531, 11.934], [-9.914, 2.301, 12.97], [-7.534, 5.959, 12.089], [-7.165, 1.59, 12.261], [-3.265, 3.766, 12.396], [-12.1, 5.504, 12.555], [-2.283, 2.036, 12.703], [-6.276, 4.366, 12.869], [-11.041, 3.91, 12.861], [-1.327, 0.339, 13.154], [-4.152, 1.056, 13.528], [-9.385, 5.13, 13.575], [-0.671, 3.057, 13.793], [-5.986, 2.429, 14.115], [-4.747, 3.158, 14.176], [-8.32, 1.131, 14.328], [-2.418, 4.499, 14.397], [-9.522, 0.41, 14.414], [-1.198, 5.197, 14.456], [-7.9, 2.989, 14.536], [-11.413, 0.932, 14.714], [-4.326, 4.991, 14.737], [-7.459, 4.811, 14.974], [-6.231, 5.534, 15.011], [-9.756, 3.46, 15.171], [-2.392, 0.682, 15.2], [-10.952, 2.728, 15.232], [-1.168, 1.414, 15.248], [-6.463, 0.794, 15.675], [-11.502, 4.865, 15.842], [-2.939, 2.809, 15.793], [-5.877, 3.578, 16.322], [-9.358, 1.545, 16.456], [-2.285, 5.628, 16.478], [-3.737, 0.249, 17.022], [-8.756, 4.352, 17.032], [-12.295, 2.296, 17.096], [-5.483, 1.657, 17.627], [-10.511, 5.738, 17.738], [-1.913, 3.695, 17.691], [-4.26, 2.384, 17.659], [-7.774, 0.338, 17.703], [-12.835, 4.413, 17.739], [-7.358, 2.173, 18.076], [-10.884, 0.121, 18.156], [-3.825, 4.212, 18.087], [-6.938, 4.008, 18.47], [-10.452, 1.944, 18.572], [-3.39, 6.044, 18.51], [-5.715, 4.724, 18.485], [-9.236, 2.679, 18.557], [-0.642, 0.636, 18.567], [-5.959, -0.009, 19.156], [-10.985, 4.074, 19.208], [-2.404, 2.039, 19.143], [-5.365, 2.786, 19.735], [-8.839, 0.754, 19.865], [-1.765, 4.835, 19.793], [-4.709, 5.631, 20.39], [-8.239, 3.536, 20.477], [-11.801, 1.499, 20.469]]}}], "notes_on_the_results": {"notes": ["in cells 1 and 2 one or more of the contact's atoms have at least four O neighbours, as in their oxide, which the mixed layer's thickness can miss; the barrier is that of this reacted interface", "in cells 1 and 2 the two interfaces together hold much more O than the semiconductor's formula gives, as the search could add and remove atoms; a real contact with less O to draw on could have another barrier", "at electron barriers under 0.31 eV the Fermi level is inside r²SCAN's own conduction band, whose electrons may hold the barrier up", "a negative interface energy may mean that the two crystals gain by reacting, or may come from where a free chemical potential was put in its range. The barrier is that of the arrangements found, and another search could give a different one", "the search could add or remove atoms at the chemical potentials given, as if from a reservoir, and the interface energy includes what that gained; had the two crystals been their only source, with pure elements left over, the same cells would give −0.84 J/m², or less if those elements reacted in turn", "the valence edge is the highest level on the k-mesh, without spin–orbit coupling, so the gap and the hole barrier may be a little over this method's converged values"]}, "run_times": ["structure search with the learned potential PET-MAD, 2 runs (252 atoms): 1,301 to 1,306 s each on 16 vCPUs (AMD EPYC).", "r²SCAN relaxation, 2 runs (252 atoms): 1,260 to 2,662 s each on 16 vCPUs (Intel Xeon).", "r²SCAN single point (252 atoms): 1,757 s on 16 vCPUs (Intel Xeon).", "r²SCAN single point (252 atoms): 242 s on 16 vCPUs (Intel Xeon)."]}